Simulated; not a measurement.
{"formula": "AgZn3InS5", "space_group": "P1", "property": "surface energy and band edges", "of": {"face": "(0 2 1)", "terminations": ["AgZn3InS5, with S at 0.96 Å beneath it as cut", "AgZn3InS4, with S at 0.18 Å beneath it as cut"]}, "method": {"name": "r²SCAN on a slab, with HSE06 for the band edges that are marked so", "program": "dft", "known_error": "In our tests on ten faces, ionisation energies were on average 0.4 eV off in HSE06 and 0.8 in r²SCAN, and up to 1.1 and 1.7 too low (MgO), and seven faces' affinities 0.3 and 0.4 eV off on average, and up to 0.9 and 1.2; the surface energy is untested."}, "notes": ["The band edges are the crystal's own, and leave out the face's states in the gap, which either side may hold.", "The slab's two sides differ, so its energy and stress are their means, and any pair of numbers is in the order of the terminations.", "The slab is bare and stoichiometric. A learned potential (PET-OMat) chose its cut and starting positions, from which r²SCAN relaxed it, with its middle held. A reconstruction may have been missed.", "The remaining notes are on the crystal's structure and ground state.", "r²SCAN puts Cu's and Ag's filled d levels too high, so such a compound's gap is typically 0.6 to 1.1 eV too narrow, and can close."], "structure": {"cell": {"a": 6.433, "b": 6.788, "c": 10.397, "alpha": 70.84, "beta": 89.95, "gamma": 89.91}, "sites": [["Ag", "1a", 0, 0, 0], ["Ag", "1a", 0.498, 0.5224, 0.6046], ["Zn", "1a", 0.0013, 0.1942, 0.5921], ["Zn", "1a", 0.4951, 0.9396, 0.7926], ["Zn", "1a", 0.4966, 0.3366, 0.0077], ["Zn", "1a", 0.496, 0.1272, 0.4069], ["Zn", "1a", 0.9893, 0.3921, 0.2111], ["Zn", "1a", 0.9945, 0.8012, 0.4052], ["In", "1a", 0.4966, 0.7371, 0.1987], ["In", "1a", 0.9962, 0.603, 0.803], ["S", "1a", 0.3585, 0.8151, 0.3969], ["S", "1a", 0.3602, 0.1768, 0.5982], ["S", "1a", 0.3605, 0.3867, 0.2072], ["S", "1a", 0.3802, 0.6019, 0.8181], ["S", "1a", 0.3932, 0.0177, 0.9891], ["S", "1a", 0.8579, 0.9498, 0.785], ["S", "1a", 0.8591, 0.3456, 0.0143], ["S", "1a", 0.8622, 0.1266, 0.4004], ["S", "1a", 0.8807, 0.7168, 0.2165], ["S", "1a", 0.8926, 0.5239, 0.596]], "relaxed_in": "r²SCAN", "starting_structure": "a calculated one from the Materials Project", "slab": {"atoms": 120, "thickness_A": 20.4, "surface_cell": {"a": 6.43, "b": 19.64, "gamma": 90.0}}}, "values": {"mean_surface_energy_J_per_m2": 0.46, "ionisation_energy_eV": [6.14, 6.07], "electron_affinity_eV": [4.4, 4.33], "ionisation_energy_hse06_eV": [6.6, 6.53], "electron_affinity_hse06_eV": [4.19, 4.12], "filled_surface_states_above_valence_top_eV": 0.25, "mean_tensile_surface_stress_averaged_over_directions_N_per_m": 0.1, "outer_atoms_move_out_from_slab_middle_A": [{"S": {"least": 0.03, "greatest": 0.28}, "Ag": -0.53, "Zn": -0.56, "In": -0.54}, {"Zn": -0.58, "S": 0.15, "Ag": -0.44, "In": -0.7}]}, "ground_state": {"method": "r²SCAN", "program": "dft", "energy_above_hull_meV_per_atom": 15, "magnetic_order": "none"}, "notes_on_the_results": {"notes": ["The cut breaks 4.7 Zn–S (2.33 to 2.36 Å), 1.6 Ag–S (2.53 to 2.56 Å) and 1.6 In–S (2.46 to 2.51 Å) bonds per nm², for the two new faces together."]}, "run_times": {"this_property": ["The learned potential PET-OMat, first guess at the structure, which DFT may not use (20 atoms): 9 s on 4 vCPUs (Intel Xeon).", "The learned potential PET-OMat, screening and relaxations of candidate slabs, 6 runs (at most 128 atoms): from 60 s (1 face) to 9.8 min (19 faces) on 16 vCPUs, summing to 18 min.", "r²SCAN single point, 27 runs: from 15 s (20 atoms, 36 k-points) to 9.8 min (100 atoms, 36 k-points, cell with vacuum) on 16 vCPUs (AMD EPYC), summing to 66 min.", "r²SCAN single point, 2 runs (20 atoms, 32 k-points): 22 to 39 s each on 4 vCPUs (Intel Xeon 6975P-C).", "r²SCAN single point, 2 runs (180 atoms, 18 k-points, cell with vacuum): 8.4 to 10 min each on 32 vCPUs (AMD EPYC).", "r²SCAN relaxation in a fixed cell, 2 runs (3 k-points, cell with vacuum, 5 steps): 61 s (80 atoms) and 98 s (120 atoms) on 16 vCPUs (AMD EPYC).", "r²SCAN single point with band energies (120 atoms, 8 k-points, bands at 11 k-points, cell with vacuum): 5.3 min on 16 vCPUs (AMD EPYC).", "r²SCAN single point with band energies, 2 runs (20 atoms, bands at 1 k-point): 22 s (18 k-points) and 26 s (24 k-points) on 4 vCPUs (AMD EPYC).", "HSE06 single point (20 atoms, 24 k-points): 32 s on 32 vCPUs (Intel Xeon).", "HSE06 single point (80 atoms, 2 k-points, cell with vacuum): 33 min on 16 vCPUs (AMD EPYC).", "Together these used 44 vCPU-hours.", "These runs were for 11 cuts of its faces together."]}}